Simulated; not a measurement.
{"formula": "CaMn2O4", "space_group": "Pbcm", "property": "infrared spectrum", "method": {"name": "r²SCAN+U (U = 1.7 eV on Mn), from the harmonic vibrations at Γ and the Born charges, with those charges from Berry phases, and with the electronic permittivity in HSE06", "program": "dft", "known_error": "In our tests of r²SCAN on 200 measured infrared and Raman lines of 41 crystals, half of the frequencies were within 1.6% and nine in ten within 7%, soft ones worst, but no intensity was compared with a measurement; none of those tests was on a magnet."}, "notes": ["In our tests HSE06's electronic permittivity was 5% below the measured one in MnO, and 7 to 25% below PBEsol+U's in four oxides.", "By symmetry, the optical modes are 11Ag + 12B1g + 10B2g + 9B3g, seen in Raman spectra alone; 9B1u + 11B2u + 10B3u, seen in infrared spectra alone; and 9Au, seen in neither.", "Only a few kinds of bond are examined in naming a mode's motion, so it may also stretch others.", "The lines are at their harmonic, transverse frequencies. Stability away from Γ wasn't calculated. Intensities are areas, averaged over directions and for a mole of the formula as it's written. A relative one has the largest as 100, and is null where symmetry forbids the line. Brackets give the direction of the field that is absorbed. Only the main shares of the kinetic energy are given.", "The remaining notes are on the crystal's structure and ground state.", "In our tests on oxides, the gap in r²SCAN with a U missed measured ones by 0.5 eV on average, and was about as often too wide as too narrow.", "r²SCAN+U can choose the wrong magnetic order, or give one to a crystal that really has none."], "caution": "Some of these results are doubtful; see the notes after them.", "structure": {"cell": {"a": 3.162, "b": 9.994, "c": 9.696}, "sites": [["Ca", "4d", 0.1815, 0.1478, 0.25], ["Mn", "8e", 0.2984, 0.6126, 0.5684], ["O", "4c", 0.093, 0.25, 0], ["O", "4d", 0.3099, 0.8152, 0.25], ["O", "8e", 0.3015, 0.5275, 0.1079]], "relaxed_in": "r²SCAN+U (U = 1.7 eV on Mn)", "starting_structure": "a measured one from the Crystallography Open Database"}, "values": {"infrared_active_lines": 30, "strongest_line_cm-1": 551, "its_intensity_km_per_mol": 1242, "total_intensity_km_per_mol": 5733, "highest_polar_longitudinal_frequency_cm-1": 774, "lines": [{"frequency_cm-1": 95, "symmetry": "B2u (∥ b)", "relative_intensity": 3, "raman_active": false, "kinetic_energy": "Mn 87%"}, {"frequency_cm-1": 102, "symmetry": "B1u (∥ c)", "relative_intensity": 0, "raman_active": false, "kinetic_energy": "Mn 91%"}, {"frequency_cm-1": 106, "symmetry": "Au", "relative_intensity": null, "raman_active": false, "kinetic_energy": "Mn 77%, O 16%"}, {"frequency_cm-1": 117, "symmetry": "Au", "relative_intensity": null, "raman_active": false, "kinetic_energy": "Mn 45%, Ca 31%, O 25%"}, {"frequency_cm-1": 120, "symmetry": "Ag", "relative_intensity": null, "raman_active": true, "kinetic_energy": "Mn 63%, Ca 23%"}, {"frequency_cm-1": 120, "symmetry": "B1g", "relative_intensity": null, "raman_active": true, "kinetic_energy": "Mn 81%"}, {"frequency_cm-1": 122, "symmetry": "B1u (∥ c)", "relative_intensity": 0, "raman_active": false, "kinetic_energy": "Mn 53%, O 40%"}, {"frequency_cm-1": 129, "symmetry": "B2g", "relative_intensity": null, "raman_active": true, "kinetic_energy": "Mn 92%"}, {"frequency_cm-1": 142, "symmetry": "B3u (∥ a)", "relative_intensity": 0, "raman_active": false, "kinetic_energy": "Ca 41%, Mn 33%, O 26%"}, {"frequency_cm-1": 153, "symmetry": "B3g", "relative_intensity": null, "raman_active": true, "kinetic_energy": "Mn 91%"}, {"frequency_cm-1": 159, "symmetry": "B2g", "relative_intensity": null, "raman_active": true, "kinetic_energy": "Mn 56%, O 44%"}, {"frequency_cm-1": 161, "symmetry": "B1g", "relative_intensity": null, "raman_active": true, "kinetic_energy": "Ca 61%, O 20%, Mn 19%"}, {"frequency_cm-1": 163, "symmetry": "B2u (∥ b)", "relative_intensity": 0, "raman_active": false, "kinetic_energy": "Ca 74%, O 25%"}, {"frequency_cm-1": 174, "symmetry": "Au", "relative_intensity": null, "raman_active": false, "kinetic_energy": "Mn 68%, O 26%"}, {"frequency_cm-1": 175, "symmetry": "Ag", "relative_intensity": null, "raman_active": true, "kinetic_energy": "Ca 62%, Mn 23%, O 15%"}, {"frequency_cm-1": 183, "symmetry": "B3u (∥ a)", "relative_intensity": 5, "raman_active": false, "kinetic_energy": "Mn 59%, Ca 29%"}, {"frequency_cm-1": 188, "symmetry": "B2g", "relative_intensity": null, "raman_active": true, "kinetic_energy": "Ca 79%"}, {"frequency_cm-1": 196, "symmetry": "B1g", "relative_intensity": null, "raman_active": true, "kinetic_energy": "Ca 57%, Mn 22%, O 21%"}, {"frequency_cm-1": 203, "symmetry": "Ag", "relative_intensity": null, "raman_active": true, "kinetic_energy": "Ca 60%, Mn 28%"}, {"frequency_cm-1": 213, "symmetry": "B3u (∥ a)", "relative_intensity": 3, "raman_active": false, "kinetic_energy": "Ca 40%, Mn 35%, O 25%"}, {"frequency_cm-1": 220, "symmetry": "B3g", "relative_intensity": null, "raman_active": true, "kinetic_energy": "Ca 62%, Mn 30%"}, {"frequency_cm-1": 226, "symmetry": "B2u (∥ b)", "relative_intensity": 7, "raman_active": false, "kinetic_energy": "Mn 53%, O 44%"}, {"frequency_cm-1": 232, "symmetry": "B1u (∥ c)", "relative_intensity": 23, "raman_active": false, "kinetic_energy": "Ca 66%, O 19%"}, {"frequency_cm-1": 235, "symmetry": "B1g", "relative_intensity": null, "raman_active": true, "kinetic_energy": "O 44%, Mn 33%, Ca 22%"}, {"frequency_cm-1": 239, "symmetry": "B3g", "relative_intensity": null, "raman_active": true, "kinetic_energy": "Mn 45%, O 31%, Ca 24%"}, {"frequency_cm-1": 243, "symmetry": "B1u (∥ c)", "relative_intensity": 0, "raman_active": false, "kinetic_energy": "O 85%"}, {"frequency_cm-1": 257, "symmetry": "Au", "relative_intensity": null, "raman_active": false, "kinetic_energy": "O 83%, Mn 17%"}, {"frequency_cm-1": 261, "symmetry": "Au", "relative_intensity": null, "raman_active": false, "kinetic_energy": "Ca 51%, O 29%, Mn 20%"}, {"frequency_cm-1": 262, "symmetry": "B2u (∥ b)", "relative_intensity": 19, "raman_active": false, "kinetic_energy": "Ca 47%, O 38%"}, {"frequency_cm-1": 264, "symmetry": "Ag", "relative_intensity": null, "raman_active": true, "kinetic_energy": "O 70%, Mn 27%"}, {"frequency_cm-1": 268, "symmetry": "B2g", "relative_intensity": null, "raman_active": true, "kinetic_energy": "O 62%, Mn 38%"}, {"frequency_cm-1": 274, "symmetry": "B2u (∥ b)", "relative_intensity": 9, "raman_active": false, "kinetic_energy": "O 60%, Ca 22%, Mn 18%"}, {"frequency_cm-1": 277, "symmetry": "B1g", "relative_intensity": null, "raman_active": true, "kinetic_energy": "O 61%, Mn 36%"}, {"frequency_cm-1": 278, "symmetry": "B3u (∥ a)", "relative_intensity": 47, "raman_active": false, "kinetic_energy": "O 81%, Mn 15%"}, {"frequency_cm-1": 282, "symmetry": "B3g", "relative_intensity": null, "raman_active": true, "kinetic_energy": "O 84%"}, {"frequency_cm-1": 293, "symmetry": "Ag", "relative_intensity": null, "raman_active": true, "kinetic_energy": "O 61%, Mn 20%, Ca 19%"}, {"frequency_cm-1": 293, "symmetry": "B2g", "relative_intensity": null, "raman_active": true, "kinetic_energy": "O 70%, Mn 24%"}, {"frequency_cm-1": 309, "symmetry": "B1g", "relative_intensity": null, "raman_active": true, "kinetic_energy": "O 70%, Mn 18%"}, {"frequency_cm-1": 318, "symmetry": "B3g", "relative_intensity": null, "raman_active": true, "kinetic_energy": "O 51%, Mn 44%"}, {"frequency_cm-1": 319, "symmetry": "B3u (∥ a)", "relative_intensity": 1, "raman_active": false, "kinetic_energy": "Ca 45%, O 36%, Mn 19%"}, {"frequency_cm-1": 335, "symmetry": "B2u (∥ b)", "relative_intensity": 2, "raman_active": false, "kinetic_energy": "O 79%, Ca 16%"}, {"frequency_cm-1": 343, "symmetry": "B1u (∥ c)", "relative_intensity": 3, "raman_active": false, "kinetic_energy": "O 77%"}, {"frequency_cm-1": 344, "symmetry": "B2u (∥ b)", "relative_intensity": 0, "raman_active": false, "kinetic_energy": "O 77%, Ca 18%"}, {"frequency_cm-1": 345, "symmetry": "Ag", "relative_intensity": null, "raman_active": true, "kinetic_energy": "O 72%"}, {"frequency_cm-1": 346, "symmetry": "B1g", "relative_intensity": null, "raman_active": true, "kinetic_energy": "O 86%"}, {"frequency_cm-1": 349, "symmetry": "B3u (∥ a)", "relative_intensity": 41, "raman_active": false, "kinetic_energy": "O 73%, Ca 15%"}, {"frequency_cm-1": 376, "symmetry": "Ag", "relative_intensity": null, "raman_active": true, "kinetic_energy": "Mn 55%, O 39%"}, {"frequency_cm-1": 382, "symmetry": "B2g", "relative_intensity": null, "raman_active": true, "kinetic_energy": "O 54%, Mn 40%"}, {"frequency_cm-1": 388, "symmetry": "B3u (∥ a)", "relative_intensity": 5, "raman_active": false, "kinetic_energy": "O 84%", "motion": "stretches Mn–O"}, {"frequency_cm-1": 390, "symmetry": "Au", "relative_intensity": null, "raman_active": false, "kinetic_energy": "O 80%, Mn 16%", "motion": "stretches Mn–O"}, {"frequency_cm-1": 394, "symmetry": "B1g", "relative_intensity": null, "raman_active": true, "kinetic_energy": "O 46%, Mn 38%, Ca 16%"}, {"frequency_cm-1": 395, "symmetry": "Ag", "relative_intensity": null, "raman_active": true, "kinetic_energy": "O 70%, Mn 16%"}, {"frequency_cm-1": 406, "symmetry": "B3g", "relative_intensity": null, "raman_active": true, "kinetic_energy": "O 53%, Mn 47%", "motion": "stretches Mn–O"}, {"frequency_cm-1": 441, "symmetry": "B1u (∥ c)", "relative_intensity": 1, "raman_active": false, "kinetic_energy": "O 83%, Mn 17%", "motion": "stretches Mn–O"}, {"frequency_cm-1": 454, "symmetry": "B2g", "relative_intensity": null, "raman_active": true, "kinetic_energy": "O 94%", "motion": "stretches Mn–O"}, {"frequency_cm-1": 458, "symmetry": "B2u (∥ b)", "relative_intensity": 98, "raman_active": false, "kinetic_energy": "O 77%, Mn 23%", "motion": "stretches Mn–O"}, {"frequency_cm-1": 460, "symmetry": "B3u (∥ a)", "relative_intensity": 2, "raman_active": false, "kinetic_energy": "O 80%, Mn 17%"}, {"frequency_cm-1": 468, "symmetry": "Ag", "relative_intensity": null, "raman_active": true, "kinetic_energy": "O 63%, Mn 36%", "motion": "stretches Mn–O"}, {"frequency_cm-1": 468, "symmetry": "B1g", "relative_intensity": null, "raman_active": true, "kinetic_energy": "O 80%, Mn 20%"}, {"frequency_cm-1": 472, "symmetry": "B2u (∥ b)", "relative_intensity": 19, "raman_active": false, "kinetic_energy": "O 91%"}, {"frequency_cm-1": 493, "symmetry": "B3g", "relative_intensity": null, "raman_active": true, "kinetic_energy": "O 90%", "motion": "stretches Mn–O"}, {"frequency_cm-1": 514, "symmetry": "B1g", "relative_intensity": null, "raman_active": true, "kinetic_energy": "O 96%", "motion": "stretches Mn–O"}, {"frequency_cm-1": 517, "symmetry": "B2g", "relative_intensity": null, "raman_active": true, "kinetic_energy": "O 86%", "motion": "stretches Mn–O"}, {"frequency_cm-1": 520, "symmetry": "Au", "relative_intensity": null, "raman_active": false, "kinetic_energy": "O 80%, Mn 20%", "motion": "stretches Mn–O"}, {"frequency_cm-1": 526, "symmetry": "B1u (∥ c)", "relative_intensity": 8, "raman_active": false, "kinetic_energy": "O 82%, Mn 18%", "motion": "stretches Mn–O"}, {"frequency_cm-1": 533, "symmetry": "Ag", "relative_intensity": null, "raman_active": true, "kinetic_energy": "O 89%", "motion": "stretches Mn–O"}, {"frequency_cm-1": 546, "symmetry": "Au", "relative_intensity": null, "raman_active": false, "kinetic_energy": "O 73%, Mn 27%", "motion": "stretches Mn–O"}, {"frequency_cm-1": 551, "symmetry": "B1u (∥ c)", "relative_intensity": 100, "raman_active": false, "kinetic_energy": "O 76%, Mn 24%", "motion": "stretches Mn–O"}, {"frequency_cm-1": 568, "symmetry": "B2g", "relative_intensity": null, "raman_active": true, "kinetic_energy": "O 91%", "motion": "stretches Mn–O"}, {"frequency_cm-1": 572, "symmetry": "B3g", "relative_intensity": null, "raman_active": true, "kinetic_energy": "O 89%", "motion": "stretches Mn–O"}, {"frequency_cm-1": 578, "symmetry": "B2u (∥ b)", "relative_intensity": 10, "raman_active": false, "kinetic_energy": "O 94%", "motion": "stretches Mn–O"}, {"frequency_cm-1": 598, "symmetry": "B1g", "relative_intensity": null, "raman_active": true, "kinetic_energy": "O 83%", "motion": "stretches Mn–O"}, {"frequency_cm-1": 617, "symmetry": "B3u (∥ a)", "relative_intensity": 9, "raman_active": false, "kinetic_energy": "O 77%, Mn 22%", "motion": "stretches Mn–O"}, {"frequency_cm-1": 628, "symmetry": "Ag", "relative_intensity": null, "raman_active": true, "kinetic_energy": "O 93%", "motion": "stretches Mn–O"}, {"frequency_cm-1": 635, "symmetry": "B1u (∥ c)", "relative_intensity": 36, "raman_active": false, "kinetic_energy": "O 98%", "motion": "stretches Mn–O"}, {"frequency_cm-1": 653, "symmetry": "B1g", "relative_intensity": null, "raman_active": true, "kinetic_energy": "O 84%, Mn 16%", "motion": "stretches Mn–O"}, {"frequency_cm-1": 660, "symmetry": "B2u (∥ b)", "relative_intensity": 1, "raman_active": false, "kinetic_energy": "O 73%, Mn 27%", "motion": "stretches Mn–O"}, {"frequency_cm-1": 665, "symmetry": "B3u (∥ a)", "relative_intensity": 7, "raman_active": false, "kinetic_energy": "O 75%, Mn 22%", "motion": "stretches Mn–O"}, {"frequency_cm-1": 670, "symmetry": "B2g", "relative_intensity": null, "raman_active": true, "kinetic_energy": "O 89%", "motion": "stretches Mn–O"}, {"frequency_cm-1": 671, "symmetry": "Au", "relative_intensity": null, "raman_active": false, "kinetic_energy": "O 89%", "motion": "stretches Mn–O"}, {"frequency_cm-1": 717, "symmetry": "B3g", "relative_intensity": null, "raman_active": true, "kinetic_energy": "O 87%", "motion": "stretches Mn–O"}]}, "ground_state": {"method": "r²SCAN+U", "program": "dft", "energy_above_hull_meV_per_atom": 0, "magnetic_order": "antiferromagnetic"}, "notes_on_the_results": {"notes": ["The second strongest line, at 458 cm⁻¹, is 98% as strong as the strongest, so a small error could make them change places.", "The Born charges, as means over directions and each element's atoms, are 2.55 for Ca, 3.23 for Mn and −2.25 for O. A line's dipole needn't follow from the mean Born charges, since their principal values run from 2.48 to 4.08 for Mn and from −3.96 to −1.30 for O."]}, "run_times": {"this_property": ["r²SCAN+U finite-difference Γ-point phonons with their ground state (56 atoms, 24 k-points, spin-polarised): 77 min on 16 vCPUs (AMD EPYC).", "r²SCAN+U single point with Berry-phase polarisation, 24 runs (56 atoms, 45 k-points, spin-polarised): 5.2 to 14 min each on 16 vCPUs (AMD EPYC), summing to 4.6 h.", "HSE06 single point (56 atoms, 12 k-points, spin-polarised): 22 min on 16 vCPUs (AMD EPYC).", "HSE06 DFPT permittivity and Born charges with their ground state (56 atoms, 12 k-points, spin-polarised): 60 min on 32 vCPUs (AMD EPYC).", "Together these used 132 vCPU-hours."]}}